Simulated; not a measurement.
{"formula": "YPd5Ga2", "space_group": "I4/mmm", "property": "optical response and colour of a metal", "method": {"name": "r²SCAN", "program": "dft", "known_error": "In our tests on 21 metals, its reflectance near 633 nm missed the measured one by 4 percentage points in the median, but by 19 to 28 in copper, TiN and AuAl₂, and in an earlier test by 38 in VN."}, "notes": ["The spectrum is that of independent particles, without local fields or spin–orbit coupling. The free electrons' damping isn't calculated, but taken as 0.1 eV. The transitions between bands are smeared by 0.1 eV, and their lifetimes, which would smooth peaks and dips, are left out.", "A reflectance is a flat surface's at normal incidence, and the colour is that of its mirror reflection in daylight. They and ε are means over polarisations. The film is free-standing and has that mean ε, and the sunlight is AM1.5G. The sphere is far smaller than the wavelength, and a value for a range is a mean over photon energy. The dip is the lowest clear local minimum from 390 to 750 nm, and its place is only rough.", "The lowest plasmon is taken as the first energy at which ε₁ rises through zero with an ε₂ under 2, or under 5 if that zero is sharp. The strongest peak of energy loss can lie far higher. Over 8 eV ε₁ often grazes zero, so the plasmon can be many eV wide, and another zero could have counted. Its energy hasn't been tested against measurement."], "values": {"unscreened_plasma_energy_of_free_electrons_eV": 3.89, "least_unscreened_plasma_energy_over_polarisations_eV": 3.09, "polarisation_of_plasmon_and_onset": "across c", "lowest_plasmon_eV": 11.94, "interband_onset_eV": null, "reflectance_percent": {"450 nm": 52, "550 nm": 47, "633 nm": 49, "650 nm": 49}, "permittivity_at_633_nm": {"ε1": 5.0, "ε2": 18}, "dip_in_reflectance": {"wavelength_nm": 540, "reflectance_percent": 47}, "interband_ε2": {"0.5 eV": 27, "0.75 eV": 37, "1 eV": 25, "1.25 eV": 24, "1.5 eV": 28, "2 eV": 18, "3 eV": 18, "5 eV": 8.1}, "colour_CIELAB": {"L*": 75, "a*": 3, "b*": -4, "C*": 5}, "sunlight_absorbed_by_an_opaque_piece_percent": 46, "daylight_through_a_10_nm_film_percent": 25, "width_of_hyperbolic_range_eV": 0.0, "absorption_of_a_small_sphere_in_water_um2_per_um3": {"400 to 700 nm": 13, "700 to 1350 nm": 5.6}, "mean_interband_ε2_from_800_to_2500_nm": 29}, "structure": {"cell": {"a": 4.124, "c": 14.904}, "sites": [["Y", "2a", 0, 0, 0], ["Pd", "2b", 0, 0, 0.5], ["Pd", "8g", 0, 0.5, 0.1433], ["Ga", "4e", 0, 0, 0.2542]], "relaxed_in": "r²SCAN", "starting_structure": "a calculated one, made by putting other elements into a structure from the Materials Project or the Crystallography Open Database and relaxing it with the learned potential PET-OMat"}, "ground_state": {"method": "r²SCAN", "program": "dft", "energy_above_hull_meV_per_atom": 10, "magnetic_order": "none"}, "notes_on_the_results": {"notes": ["The free electrons' plasma energy is 3.89 eV (4.2 across c and 3.1 along c). The plasmon is given for light polarised across c, where the crystal conducts best. That polarisation's ε₁ first rises through zero at 1.06 eV, but with an ε₂ of 17 that is too damped to count as a plasmon. The lowest zero that is sharp, or has little loss, is the plasmon at 11.94 eV.", "Up to 8 eV, the mean ε₂ of the transitions between bands has local peaks of 38 at 0.7 eV and 29 at 1.4 eV. For light polarised across c, the ε₂ of the transitions between bands is already over 1 at 0.3 eV, the lowest energy that is looked at, so no onset is given. A clear window, in which it stays under 1 just above the plasmon, is looked for only where the plasmon lies under 5 eV.", "At 633 nm, depending on the polarisation, it reflects 46% across c and 53% along c, a contrast of 7 points.", "The absorption of a small sphere of it in water has no strong, clear peak between 0.5 and 5 eV, but rises to 62 μm² per μm³ by 5 eV. The sphere's plasmon needs ε₁ near −3.5 and a small ε₂.", "From 0.42 eV to 1.06 eV, ε₁ is negative for one polarisation and positive for another, and that is the widest of several such stretches. But to count as hyperbolic it has to be larger in size than ε₂ in both, and no such range is 0.05 eV wide. Within that stretch it comes nearest at 0.80 eV, where ε is −15 + 32i across c and 24 + 48i along c."]}, "run_times": {"this_property": ["r²SCAN single point with independent-particle optics (8 atoms, 512 k-points, 134 bands, k·p interpolation between the k-points): 99 s on 4 vCPUs (AMD EPYC)."]}}